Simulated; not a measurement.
{"material": "amorphous Al₀.₆Lu₀.₄O₁.₅ on GaSb", "family": "amorphous insulators on silicon, germanium and other cubic channels", "design": {"channel": "GaSb", "host": "Al", "guest": "Lu", "share": 0.4, "nitrogen": 0}, "what": "one cell of amorphous Al₀.₆Lu₀.₄O₁.₅", "formula": "Al28Lu18O69", "method": "Quenched from the melt with the learned potential PET-MAD, which also gave the vibrations, and relaxed with its cell in r²SCAN (our DFT code). The gap with vibrations is from one snapshot, so its difference from the gap at rest is noisy. A gap is at Γ. It passes over one filled level for every 20 anions, and up to as many empty ones that are spread over fewer than ten atoms. The optical permittivity is from r²SCAN in VASP.", "check_against_measurements": {"summary": "This method failed its check, against internal photoemission from one group on 12 channels and photoemission from seven groups on silicon. Between channels, a change in the insulator's conduction edge over the channel's valence edge was 0.68 eV off (root mean square), where 0.5 was allowed and predicting no change gives 0.70. A change of insulator was 0.69 eV off for electrons, against 0.64, and 0.87 for holes, against 0.92. Without silica, both were about twice as far off as predicting no change. Against internal photoemission, the conduction edges of insulators other than silica lay 0.5 eV too low on silicon, on average, and 0.5 eV too high on germanium. Barriers for holes were 0.7 eV too high on average, and Al₂O₃'s and HfO₂'s on silicon 0.9 to 2.3 eV too high. Nine of the alloy channels weren't compared, SiGe among them. The channel's gap, which the barrier for electrons subtracts, is unchecked, as are the density, the permittivity and the bonds.", "properties": {}}, "caveats": ["By our own rule, a cell is partly crystallised if its cations' strongest Bragg peak is over half a perfect crystal's. Glassy ones have 0.15 to 0.4 of it, and some lie between.", "The hybrid's gaps of these glasses can miss those of real films by about 2 eV either way. Silica's is 9.9 eV against a measured 8.9 (Afanas'ev and Stesmans, 2000)."], "quench_ps": 13.8, "partly_crystallised": false, "density_g_cm3": 5.822, "optical_permittivity_zz": 3.122, "gap_ev": {"r2scan": 3.861, "hse06": 5.024, "dielectric_dependent_pbe0": 6.43, "dielectric_dependent_pbe0_with_vibrations": 6.124}, "cations": {"Al": {"anions_around": 4.286, "median_bond_angstrom": 1.787}, "Lu": {"anions_around": 6.833, "median_bond_angstrom": 2.279}}, "largest_force_left_ev_angstrom": 0.03, "structure_from_learned_potential": {"lattice_angstrom": [[11.261, 0.0, 0.0], [0.0, 11.261, 0.0], [0.0, 0.0, 11.261]], "sites_fractional": [["O", 0.8856, 0.6559, 0.8465], ["Al", 0.8785, 0.1255, 0.7815], ["O", 0.324, 0.571, 0.9363], ["O", 0.3242, 0.4957, 0.7075], ["Al", 0.0296, 0.3702, 0.0798], ["O", 0.7565, 0.6092, 0.6575], ["Lu", 0.7057, 0.001, 0.0522], ["Lu", 0.0583, 0.9276, 0.6041], ["Al", 0.2302, 0.2086, 0.5313], ["O", 0.6054, 0.3705, 0.6013], ["O", 0.3431, 0.3107, 0.9857], ["Al", 0.2558, 0.4332, 0.9646], ["O", 0.3138, 0.1614, 0.6506], ["Lu", 0.5918, 0.132, 0.2864], ["O", 0.9672, 0.857, 0.226], ["Lu", 0.1904, 0.1674, 0.9161], ["Al", 0.0237, 0.0894, 0.3878], ["Al", 0.0191, 0.3619, 0.8214], ["O", 0.375, 0.082, 0.8632], ["Lu", 0.8946, 0.5501, 0.2712], ["O", 0.9886, 0.7509, 0.5125], ["O", 0.1695, 0.3631, 0.8553], ["O", 0.3513, 0.828, 0.9493], ["O", 0.5606, 0.9712, 0.176], ["O", 0.7261, 0.5591, 0.9706], ["Lu", 0.5006, 0.5239, 0.6515], ["O", 0.8976, 0.9978, 0.6855], ["O", 0.9166, 0.2059, 0.387], ["Lu", 0.1529, 0.9149, 0.1919], ["O", 0.9642, 0.4334, 0.6978], ["O", 0.5567, 0.3977, 0.0597], ["Lu", 0.9603, 0.3263, 0.5434], ["O", 0.3619, 0.2287, 0.4416], ["O", 0.2849, 0.7457, 0.7393], ["O", 0.2527, 0.3519, 0.2702], ["O", 0.3941, 0.9406, 0.6353], ["O", 0.7612, 0.8022, 0.073], ["Al", 0.9821, 0.5883, 0.9493], ["Lu", 0.867, 0.8634, 0.832], ["O", 0.6997, 0.5567, 0.2075], ["O", 0.5767, 0.5529, 0.8193], ["Al", 0.3931, 0.3583, 0.3542], ["Al", 0.2407, 0.4691, 0.5774], ["O", 0.1954, 0.0023, 0.0198], ["Al", 0.8362, 0.2526, 0.259], ["Al", 0.4545, 0.2606, 0.0792], ["Lu", 0.3382, 0.6981, 0.0926], ["O", 0.162, 0.7576, 0.0828], ["O", 0.801, 0.0475, 0.8915], ["O", 0.8154, 0.725, 0.3489], ["O", 0.6782, 0.33, 0.8418], ["Al", 0.6249, 0.4438, 0.9283], ["O", 0.8121, 0.21, 0.6574], ["O", 0.5817, 0.1346, 0.7176], ["Al", 0.3781, 0.7864, 0.621], ["Al", 0.5347, 0.0938, 0.8622], ["O", 0.4763, 0.0007, 0.388], ["O", 0.3607, 0.4762, 0.474], ["O", 0.692, 0.8443, 0.5265], ["O", 0.1254, 0.873, 0.3915], ["Al", 0.4743, 0.8908, 0.2818], ["Al", 0.9192, 0.7883, 0.0975], ["O", 0.1658, 0.9953, 0.7656], ["Al", 0.9443, 0.8274, 0.3791], ["Al", 0.6031, 0.4233, 0.2083], ["O", 0.5352, 0.6974, 0.0495], ["O", 0.5978, 0.6187, 0.4861], ["O", 0.564, 0.9477, 0.9167], ["O", 0.1566, 0.4728, 0.0895], ["Lu", 0.5111, 0.7671, 0.8755], ["O", 0.7059, 0.335, 0.2962], ["Lu", 0.9778, 0.6309, 0.669], ["O", 0.5495, 0.1521, 0.0095], ["Al", 0.2519, 0.6053, 0.7977], ["Al", 0.6702, 0.7395, 0.4026], ["O", 0.8695, 0.4582, 0.447], ["Lu", 0.1562, 0.8428, 0.9018], ["O", 0.92, 0.9752, 0.4369], ["O", 0.3448, 0.8688, 0.1997], ["O", 0.0818, 0.562, 0.3171], ["Al", 0.7368, 0.6168, 0.8193], ["O", 0.7648, 0.1281, 0.1923], ["Al", 0.6643, 0.7378, 0.6385], ["Al", 0.6689, 0.268, 0.7034], ["O", 0.9392, 0.6322, 0.0949], ["Al", 0.1992, 0.4986, 0.2398], ["O", 0.5124, 0.4779, 0.3282], ["Al", 0.2121, 0.2079, 0.1966], ["O", 0.1123, 0.2403, 0.0774], ["O", 0.1454, 0.5887, 0.5843], ["O", 0.6456, 0.1422, 0.4664], ["O", 0.0237, 0.8072, 0.7411], ["Al", 0.3099, 0.03, 0.731], ["O", 0.3448, 0.1474, 0.143], ["O", 0.1038, 0.1145, 0.5201], ["Lu", 0.1683, 0.6936, 0.4279], ["O", 0.3554, 0.7184, 0.4829], ["O", 0.5108, 0.7227, 0.673], ["O", 0.1057, 0.6121, 0.8521], ["O", 0.4911, 0.2876, 0.2365], ["Lu", 0.6855, 0.449, 0.4525], ["O", 0.0037, 0.2053, 0.8246], ["O", 0.5361, 0.7509, 0.3195], ["Al", 0.4403, 0.6175, 0.3836], ["O", 0.3147, 0.6041, 0.2707], ["O", 0.9771, 0.8673, 0.978], ["Al", 0.6822, 0.6606, 0.0866], ["O", 0.1255, 0.102, 0.2727], ["O", 0.6952, 0.776, 0.793], ["O", 0.9619, 0.4296, 0.9522], ["Lu", 0.7731, 0.0324, 0.5409], ["O", 0.9257, 0.3662, 0.1936], ["Lu", 0.3979, 0.9891, 0.0449], ["Lu", 0.4729, 0.102, 0.5437], ["O", 0.1554, 0.3439, 0.5444]]}, "structure_after_r2scan": {"lattice_angstrom": [[11.264, -0.248, 0.077], [-0.248, 11.126, -0.146], [0.077, -0.146, 11.407]], "sites_fractional": [["O", 0.881, 0.6415, 0.8342], ["Al", 0.8778, 0.1254, 0.7816], ["O", 0.3299, 0.5727, 0.9296], ["O", 0.3092, 0.4975, 0.7046], ["Al", 0.0392, 0.3704, 0.0775], ["O", 0.745, 0.5956, 0.6488], ["Lu", 0.7034, 0.0067, 0.052], ["Lu", 0.0535, 0.9277, 0.6049], ["Al", 0.2354, 0.2069, 0.5315], ["O", 0.6062, 0.3628, 0.6052], ["O", 0.3563, 0.3119, 0.9894], ["Al", 0.2696, 0.4305, 0.9673], ["O", 0.3155, 0.1592, 0.649], ["Lu", 0.5888, 0.1287, 0.2915], ["O", 0.9603, 0.8649, 0.2218], ["Lu", 0.1912, 0.1613, 0.9136], ["Al", 0.0236, 0.0934, 0.3868], ["Al", 0.0287, 0.3604, 0.8244], ["O", 0.3781, 0.0798, 0.8615], ["Lu", 0.8884, 0.5485, 0.264], ["O", 0.987, 0.7549, 0.5077], ["O", 0.1773, 0.3612, 0.8624], ["O", 0.3469, 0.823, 0.9496], ["O", 0.5585, 0.9699, 0.1766], ["O", 0.717, 0.568, 0.9659], ["Lu", 0.4887, 0.5096, 0.6531], ["O", 0.8943, 0.9958, 0.6856], ["O", 0.9222, 0.2127, 0.3861], ["Lu", 0.1501, 0.9167, 0.1889], ["O", 0.9775, 0.4308, 0.7041], ["O", 0.5672, 0.396, 0.0686], ["Lu", 0.9661, 0.3268, 0.5468], ["O", 0.369, 0.2308, 0.4443], ["O", 0.2754, 0.7453, 0.7387], ["O", 0.2587, 0.352, 0.273], ["O", 0.3972, 0.9387, 0.6367], ["O", 0.7571, 0.8089, 0.0701], ["Al", 0.9722, 0.5879, 0.9448], ["Lu", 0.8627, 0.8589, 0.8292], ["O", 0.6991, 0.57, 0.2016], ["O", 0.5699, 0.5376, 0.8176], ["Al", 0.3989, 0.3601, 0.3562], ["Al", 0.2354, 0.4757, 0.5711], ["O", 0.1977, 0.0027, 0.0191], ["Al", 0.8396, 0.2615, 0.2645], ["Al", 0.463, 0.2605, 0.0843], ["Lu", 0.3248, 0.6958, 0.0924], ["O", 0.1541, 0.7585, 0.082], ["O", 0.801, 0.0467, 0.8914], ["O", 0.8155, 0.7254, 0.3508], ["O", 0.6815, 0.3287, 0.8448], ["Al", 0.6221, 0.4402, 0.932], ["O", 0.8156, 0.2105, 0.6611], ["O", 0.5857, 0.1284, 0.718], ["Al", 0.3748, 0.782, 0.6246], ["Al", 0.538, 0.0894, 0.8619], ["O", 0.472, 0.9976, 0.3893], ["O", 0.364, 0.4798, 0.4782], ["O", 0.6888, 0.8452, 0.5296], ["O", 0.1198, 0.8723, 0.379], ["Al", 0.47, 0.8872, 0.2806], ["Al", 0.9133, 0.7918, 0.0945], ["O", 0.1662, 0.9945, 0.7664], ["Al", 0.9476, 0.8303, 0.3746], ["Al", 0.6104, 0.4313, 0.2177], ["O", 0.5264, 0.698, 0.0526], ["O", 0.5984, 0.6266, 0.4895], ["O", 0.5636, 0.9434, 0.9159], ["O", 0.1722, 0.4731, 0.092], ["Lu", 0.5056, 0.7567, 0.8789], ["O", 0.7279, 0.3674, 0.3067], ["Lu", 0.9672, 0.6245, 0.6515], ["O", 0.5521, 0.1495, 0.0095], ["Al", 0.2461, 0.6047, 0.8026], ["Al", 0.6697, 0.7445, 0.3996], ["O", 0.8871, 0.4725, 0.4709], ["Lu", 0.1529, 0.8372, 0.8985], ["O", 0.9171, 0.9778, 0.4355], ["O", 0.3408, 0.8678, 0.1986], ["O", 0.0783, 0.5617, 0.3079], ["Al", 0.7287, 0.6089, 0.8117], ["O", 0.7589, 0.1396, 0.1963], ["Al", 0.6539, 0.7272, 0.6302], ["Al", 0.6725, 0.2668, 0.706], ["O", 0.9301, 0.6336, 0.0905], ["Al", 0.2009, 0.4951, 0.2436], ["O", 0.5093, 0.4864, 0.3264], ["Al", 0.2154, 0.2088, 0.194], ["O", 0.1185, 0.2397, 0.0765], ["O", 0.1371, 0.5883, 0.5692], ["O", 0.6515, 0.1399, 0.4663], ["O", 0.0159, 0.8026, 0.735], ["Al", 0.3122, 0.0287, 0.73], ["O", 0.35, 0.1496, 0.147], ["O", 0.1057, 0.111, 0.5178], ["Lu", 0.1671, 0.6966, 0.4196], ["O", 0.352, 0.7228, 0.4828], ["O", 0.5006, 0.7101, 0.676], ["O", 0.1056, 0.6214, 0.8644], ["O", 0.5049, 0.2881, 0.2432], ["Lu", 0.7032, 0.4655, 0.4792], ["O", 0.0077, 0.2023, 0.8244], ["O", 0.5352, 0.7527, 0.3215], ["Al", 0.4374, 0.6207, 0.3856], ["O", 0.312, 0.609, 0.276], ["O", 0.974, 0.8624, 0.9721], ["Al", 0.6733, 0.6664, 0.0842], ["O", 0.1257, 0.1054, 0.2721], ["O", 0.6915, 0.7661, 0.7847], ["O", 0.9684, 0.4265, 0.9547], ["Lu", 0.7723, 0.0301, 0.5429], ["O", 0.9347, 0.3676, 0.1908], ["Lu", 0.3975, 0.9881, 0.0441], ["Lu", 0.4759, 0.1021, 0.5444], ["O", 0.1592, 0.3401, 0.5415]]}, "run_times": ["r²SCAN and HSE06 on the channel's crystal in our DFT code (8 atoms): 64 s on 16 vCPUs (AMD EPYC).", "melt, quench and vibrations of the glass with PET-MAD, 6 runs (115 atoms): 1,601 to 2,385 s each on 4 vCPUs (AMD EPYC, Intel Xeon).", "r²SCAN relaxation of the glass in our DFT code, 6 runs (115 atoms): 140 to 464 s each on 16 vCPUs (AMD EPYC, Intel Xeon).", "levels of the glass in our DFT code, once with HSE06 and twice with dielectric-dependent PBE0, 6 runs (115 atoms): 364 to 655 s each on 16 vCPUs (AMD EPYC, Intel Xeon).", "melt and quench of the insulator on the channel with PET-MAD, 10 runs (270 atoms): 720 to 1,387 s each on 16 vCPUs (AMD EPYC, Intel Xeon).", "r²SCAN relaxation of the stack in our DFT code, 10 runs (270 atoms): 341 to 865 s each on 16 vCPUs (AMD EPYC, Intel Xeon)."]}